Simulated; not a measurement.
{"formula": "RbFePaO4", "space_group": "Imma", "property": "Bader charges", "method": {"name": "r²SCAN+U (U = 2.5 eV on Fe), with Bader's analysis of the density", "program": "our DFT code", "known_error": "In our tests on over 100 crystals, our DFT code's and VASP's mean charges of an element differed by 0.01 e in the median, and by about 0.3 e at most, in perchlorates, where our DFT code's match a calculation with all the electrons."}, "notes": ["Sites are numbered by element in the order of the structure's list, and are given only where an element's atoms differ by 0.05 e or more.", "A Bader charge is not an oxidation state: in a salt it's usually smaller, and in an alloy it also counts how the atoms share the space.", "Our own script averages the atoms' charges, and gives any maximum of the density on a bond between two like atoms of a non-metal or metalloid to those atoms.", "The values leave out spin–orbit coupling.", "The remaining notes are on the crystal's structure and ground state.", "Few compounds of Pa have been made, so a missing competing phase is likelier than usual.", "In our tests on oxides, the gap in r²SCAN with a U missed measured ones by 0.5 eV on average, and was about as often too wide as too narrow.", "r²SCAN+U can choose the wrong magnetic order, or give one to a crystal that really has none."], "caution": "The crystal's structure or ground state is in some doubt; see the notes after the results.", "structure": {"cell": {"a": 7.361, "b": 7.679, "c": 8.254}, "sites": [["Rb", "4e", 0, 0.25, 0.6658], ["Fe", "4a", 0, 0, 0], ["Pa", "4c", 0.25, 0.25, 0.25], ["O", "8h", 0, 0.0725, 0.24], ["O", "8i", 0.195, 0.25, 0.0074]], "relaxed_in": "r²SCAN+U (U = 2.5 eV on Fe)", "starting_structure": "a calculated one from the Alexandria database"}, "values": {"mean_charges_e": {"Rb": 0.83, "Fe": 1.42, "Pa": 2.87, "O": -1.28}, "charges_of_unlike_sites_e": {"O1": -1.31, "O2": -1.25}, "mean_basin_volumes_Å3": {"Rb": 24.1, "Fe": 12.0, "Pa": 17.2, "O": 15.8}}, "ground_state": {"method": "r²SCAN+U", "program": "our DFT code", "energy_above_hull_meV_per_atom": 229, "magnetic_order": "antiferromagnetic", "kind_of_order_is_decided_in_this_method": false}, "notes_on_the_results": {"notes": ["The remaining notes are on the crystal's structure and ground state.", "The lowest calculated mixture of competing phases rests on the fitted energy of Fe, with which that metal's compounds are usually off by 0.1 eV for each of its atoms, and seldom by over 0.3. Alloys and other metal-rich compounds of Fe are left out in r²SCAN+U, and one of them might lower the mixture.", "The magnetic order is undecided, since the lowest states are too close to rank with confidence."]}, "run_times": {"this_property": ["Our DFT code, r²SCAN+U single point with Bader charges (28 atoms, 96 k-points, spin-polarised): 38 s on 16 vCPUs (Intel Xeon)."]}}